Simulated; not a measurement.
{"formula": "Ce2NpZrN6", "space_group": "P2_1/c", "property": "Mössbauer parameters", "of": {"nucleus": "237Np"}, "method": {"name": "r²SCAN", "program": "dft", "known_error": "In our tests its isomer shifts missed 6 measured ones by 6 mm/s on average, of a range of 92."}, "notes": ["The parameters are for atoms at rest. They are calculated with harder PAW data than usual. Velocities are for the γ ray of 59.54 keV. The coupling is eQVzz, for the ground level's tabulated quadrupole moment Q of +3886 mb (Stone, IAEA, INDC(NDS)-0833, 2021).", "The isomer shift is against NpAl₂, from the density at the nucleus by a straight line that is fitted to the measured shifts of 6 sites. So few sites, of which only one is in a metal, make the known error itself unsure. The one of Np(VI) was missed by 16 mm/s when it was left out of the fit. We haven't compared this nucleus's calculated couplings with measured ones.", "Spin–orbit coupling is left out, which can move the gradients at and beside Ce and Np. In our tests it moved some heavy elements' by next to nothing, and Bi's in Bi₂Se₃ by over half.", "The gradients are those of the magnetic state, whose order, uneven filling of the orbitals or slight distortion can give a site a gradient or an asymmetry that the structure's symmetry forbids.", "The remaining notes are on the crystal's structure and ground state.", "A partly filled 5f shell has several states in r²SCAN, and a calculation can end in one that is up to 0.1 eV per atom above the lowest, with another gap and another ranking of the magnetic orders.", "The ground state's moments on neptunium are the spins alone, without the orbital moments that spin–orbit coupling brings. The real moments on neptunium, and their order, may be quite different, or they may vanish.", "r²SCAN puts the filled 5f levels of neptunium too high and the empty ones too low, so the real gap may be much wider than r²SCAN's.", "With spin–orbit coupling a gap in r²SCAN is usually too narrow, so it needn't be nearer the real one than the gap without.", "r²SCAN can choose the wrong magnetic order, or give one to a crystal that really has none."], "caution": "The crystal's structure or ground state is in some doubt; see the notes after the results.", "structure": {"cell": {"a": 5.726, "b": 5.841, "c": 10.053, "beta": 124.45}, "sites": [["Ce", "4e", 0.2383, 0.0442, 0.7473], ["Np", "2a", 0, 0, 0], ["Zr", "2d", 0.5, 0, 0.5], ["N", "4e", 0.1274, 0.1978, 0.4345], ["N", "4e", 0.2342, 0.6881, 0.4376], ["N", "4e", 0.3732, 0.0462, 0.2493]], "relaxed_in": "r²SCAN", "starting_structure": "a calculated one from the Alexandria database"}, "values": {"sites": {"Np": {"isomer_shift_mm_per_s": -57, "quadrupole_coupling_mm_per_s": null}}}, "ground_state": {"method": "r²SCAN", "program": "dft", "energy_above_hull_meV_per_atom": 27, "magnetic_order": "antiferromagnetic"}, "notes_on_the_results": {"notes": ["At Np the calculation gives a quadrupole coupling eQVzz of +40.28 mm/s, from Vzz = +20.6 at 30° to its shortest bond (to N) and η = 0.22, with Vzz in 10²¹ V/m².", "No quadrupole coupling is given as a value, since the f shell may be partly filled, and this calculation can't be relied on for which of its orbitals are filled.", "No hyperfine field is given, since at Np it usually comes mostly from the 5f electrons' orbital moment, which needs spin–orbit coupling.", "The remaining notes are on the crystal's structure and ground state.", "The ground state's band edges weren't searched for again with spin–orbit coupling, so its gap with that may be too wide."]}, "run_times": {"this_property": ["r²SCAN single point with electric field gradients (40 atoms, 80 k-points, spin-polarised, 800 eV cutoff): 11 min on 16 vCPUs (Intel Xeon)."]}}